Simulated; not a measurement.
{"formula": "NaS2", "space_group": "I-42d", "property": "infrared spectrum", "method": {"name": "r²SCAN, from the harmonic vibrations at Γ and the Born charges", "program": "dft", "known_error": "In our tests of r²SCAN on 200 measured infrared and Raman lines of 41 crystals, half of the frequencies were within 1.6% and nine in ten within 7%, soft ones worst, but no intensity was compared with a measurement."}, "notes": ["By symmetry, the optical modes are 8A1 + 8B1, seen in Raman spectra alone; 8B2 + 18E, seen in both Raman and infrared spectra; and 9A2, seen in neither.", "Only a few kinds of bond are examined in naming a mode's motion, so it may also stretch others.", "The lines are at their harmonic, transverse frequencies. Stability away from Γ wasn't calculated. Intensities are areas, averaged over directions and for a mole of the formula as it's written. A relative one has the largest as 100, and is null where symmetry forbids the line. Brackets give the direction of the field that is absorbed. Only the main shares of the kinetic energy are given.", "The remaining notes are on the crystal's structure and ground state.", "The gap in r²SCAN is typically 20 to 30% too narrow, by our tests."], "caution": "Some of these results are doubtful; see the notes after them.", "values": {"infrared_active_lines": 26, "strongest_line_cm-1": 455, "its_intensity_km_per_mol": 46.8, "total_intensity_km_per_mol": 344, "highest_polar_longitudinal_frequency_cm-1": 470, "lines": [{"frequency_cm-1": 44, "symmetry": "B2 (∥ c)", "relative_intensity": 11, "raman_active": true, "kinetic_energy": "S 56%, Na 44%"}, {"frequency_cm-1": 56, "symmetry": "A1", "relative_intensity": null, "raman_active": true, "kinetic_energy": "Na 56%, S 44%"}, {"frequency_cm-1": 63, "symmetry": "E (⊥ c)", "relative_intensity": 9, "raman_active": true, "kinetic_energy": "S 62%, Na 38%"}, {"frequency_cm-1": 64, "symmetry": "A2", "relative_intensity": null, "raman_active": false, "kinetic_energy": "S 93%", "motion": "shifts S₄ groups"}, {"frequency_cm-1": 74, "symmetry": "E (⊥ c)", "relative_intensity": 0, "raman_active": true, "kinetic_energy": "S 88%", "motion": "shifts S₄ groups"}, {"frequency_cm-1": 74, "symmetry": "B2 (∥ c)", "relative_intensity": 0, "raman_active": true, "kinetic_energy": "S 89%", "motion": "shifts S₄ groups"}, {"frequency_cm-1": 78, "symmetry": "A2", "relative_intensity": null, "raman_active": false, "kinetic_energy": "S 77%, Na 23%"}, {"frequency_cm-1": 79, "symmetry": "B1", "relative_intensity": null, "raman_active": true, "kinetic_energy": "S 74%, Na 26%"}, {"frequency_cm-1": 81, "symmetry": "E (⊥ c)", "relative_intensity": 20, "raman_active": true, "kinetic_energy": "S 68%, Na 32%"}, {"frequency_cm-1": 89, "symmetry": "B1", "relative_intensity": null, "raman_active": true, "kinetic_energy": "Na 55%, S 45%"}, {"frequency_cm-1": 96, "symmetry": "E (⊥ c)", "relative_intensity": 23, "raman_active": true, "kinetic_energy": "Na 76%, S 24%"}, {"frequency_cm-1": 98, "symmetry": "B2 (∥ c)", "relative_intensity": 10, "raman_active": true, "kinetic_energy": "S 87%", "motion": "turns S₄ groups"}, {"frequency_cm-1": 99, "symmetry": "A1", "relative_intensity": null, "raman_active": true, "kinetic_energy": "Na 66%, S 34%"}, {"frequency_cm-1": 102, "symmetry": "E (⊥ c)", "relative_intensity": 13, "raman_active": true, "kinetic_energy": "S 88%"}, {"frequency_cm-1": 103, "symmetry": "E (⊥ c)", "relative_intensity": 24, "raman_active": true, "kinetic_energy": "S 62%, Na 38%"}, {"frequency_cm-1": 112, "symmetry": "A1", "relative_intensity": null, "raman_active": true, "kinetic_energy": "S 66%, Na 34%"}, {"frequency_cm-1": 121, "symmetry": "A2", "relative_intensity": null, "raman_active": false, "kinetic_energy": "S 63%, Na 37%"}, {"frequency_cm-1": 124, "symmetry": "E (⊥ c)", "relative_intensity": 0, "raman_active": true, "kinetic_energy": "Na 61%, S 39%"}, {"frequency_cm-1": 129, "symmetry": "B1", "relative_intensity": null, "raman_active": true, "kinetic_energy": "Na 52%, S 48%"}, {"frequency_cm-1": 130, "symmetry": "A2", "relative_intensity": null, "raman_active": false, "kinetic_energy": "Na 58%, S 42%"}, {"frequency_cm-1": 132, "symmetry": "B1", "relative_intensity": null, "raman_active": true, "kinetic_energy": "Na 59%, S 41%"}, {"frequency_cm-1": 133, "symmetry": "B2 (∥ c)", "relative_intensity": 97, "raman_active": true, "kinetic_energy": "Na 81%, S 19%"}, {"frequency_cm-1": 136, "symmetry": "A1", "relative_intensity": null, "raman_active": true, "kinetic_energy": "S 96%", "motion": "turns S₄ groups"}, {"frequency_cm-1": 138, "symmetry": "E (⊥ c)", "relative_intensity": 1, "raman_active": true, "kinetic_energy": "S 58%, Na 42%"}, {"frequency_cm-1": 141, "symmetry": "A2", "relative_intensity": null, "raman_active": false, "kinetic_energy": "Na 82%, S 18%"}, {"frequency_cm-1": 153, "symmetry": "E (⊥ c)", "relative_intensity": 16, "raman_active": true, "kinetic_energy": "Na 90%"}, {"frequency_cm-1": 166, "symmetry": "E (⊥ c)", "relative_intensity": 44, "raman_active": true, "kinetic_energy": "Na 82%, S 18%"}, {"frequency_cm-1": 174, "symmetry": "B2 (∥ c)", "relative_intensity": 0, "raman_active": true, "kinetic_energy": "Na 75%, S 25%"}, {"frequency_cm-1": 177, "symmetry": "A2", "relative_intensity": null, "raman_active": false, "kinetic_energy": "Na 82%, S 18%"}, {"frequency_cm-1": 178, "symmetry": "B1", "relative_intensity": null, "raman_active": true, "kinetic_energy": "S 96%", "motion": "bends S₄ groups"}, {"frequency_cm-1": 180, "symmetry": "A2", "relative_intensity": null, "raman_active": false, "kinetic_energy": "S 94%", "motion": "turns S₄ groups"}, {"frequency_cm-1": 185, "symmetry": "E (⊥ c)", "relative_intensity": 43, "raman_active": true, "kinetic_energy": "Na 90%"}, {"frequency_cm-1": 191, "symmetry": "B2 (∥ c)", "relative_intensity": 52, "raman_active": true, "kinetic_energy": "S 59%, Na 41%"}, {"frequency_cm-1": 195, "symmetry": "E (⊥ c)", "relative_intensity": 92, "raman_active": true, "kinetic_energy": "S 76%, Na 24%", "motion": "bends S₄ groups"}, {"frequency_cm-1": 196, "symmetry": "A1", "relative_intensity": null, "raman_active": true, "kinetic_energy": "S 72%, Na 28%", "motion": "bends S₄ groups"}, {"frequency_cm-1": 208, "symmetry": "E (⊥ c)", "relative_intensity": 3, "raman_active": true, "kinetic_energy": "S 54%, Na 46%"}, {"frequency_cm-1": 216, "symmetry": "A1", "relative_intensity": null, "raman_active": true, "kinetic_energy": "S 89%", "motion": "bends S₄ groups"}, {"frequency_cm-1": 217, "symmetry": "B1", "relative_intensity": null, "raman_active": true, "kinetic_energy": "S 96%", "motion": "bends S₄ groups"}, {"frequency_cm-1": 222, "symmetry": "E (⊥ c)", "relative_intensity": 53, "raman_active": true, "kinetic_energy": "S 76%, Na 24%", "motion": "bends S₄ groups"}, {"frequency_cm-1": 248, "symmetry": "B2 (∥ c)", "relative_intensity": 29, "raman_active": true, "kinetic_energy": "S 93%", "motion": "bends S₄ groups"}, {"frequency_cm-1": 249, "symmetry": "E (⊥ c)", "relative_intensity": 34, "raman_active": true, "kinetic_energy": "S 93%", "motion": "bends S₄ groups"}, {"frequency_cm-1": 256, "symmetry": "A2", "relative_intensity": null, "raman_active": false, "kinetic_energy": "S 96%", "motion": "bends S₄ groups"}, {"frequency_cm-1": 436, "symmetry": "E (⊥ c)", "relative_intensity": 2, "raman_active": true, "kinetic_energy": "S 100%", "motion": "stretches S–S"}, {"frequency_cm-1": 437, "symmetry": "B1", "relative_intensity": null, "raman_active": true, "kinetic_energy": "S 100%", "motion": "stretches S–S"}, {"frequency_cm-1": 438, "symmetry": "A1", "relative_intensity": null, "raman_active": true, "kinetic_energy": "S 100%", "motion": "stretches S–S"}, {"frequency_cm-1": 454, "symmetry": "B2 (∥ c)", "relative_intensity": 22, "raman_active": true, "kinetic_energy": "S 100%", "motion": "stretches S–S"}, {"frequency_cm-1": 455, "symmetry": "E (⊥ c)", "relative_intensity": 100, "raman_active": true, "kinetic_energy": "S 100%", "motion": "stretches S–S"}, {"frequency_cm-1": 455, "symmetry": "A2", "relative_intensity": null, "raman_active": false, "kinetic_energy": "S 100%", "motion": "stretches S–S"}, {"frequency_cm-1": 465, "symmetry": "B1", "relative_intensity": null, "raman_active": true, "kinetic_energy": "S 100%", "motion": "stretches S–S"}, {"frequency_cm-1": 468, "symmetry": "E (⊥ c)", "relative_intensity": 36, "raman_active": true, "kinetic_energy": "S 100%", "motion": "stretches S–S"}, {"frequency_cm-1": 472, "symmetry": "A1", "relative_intensity": null, "raman_active": true, "kinetic_energy": "S 100%", "motion": "stretches S–S"}]}, "structure": {"cell": {"a": 9.622, "c": 11.714}, "sites": [["Na", "8c", 0, 0, 0.1747], ["Na", "8d", 0.2708, 0.25, 0.125], ["S", "16e", 0.0325, 0.2531, 0.2968], ["S", "16e", 0.1171, 0.6468, 0.6483]], "relaxed_in": "r²SCAN", "starting_structure": "a measured one from the Crystallography Open Database"}, "measured": ["The measured highest Raman-active phonon that isn't an LO mode is 482 cm⁻¹, by Raman spectroscopy, on a powder (Zhang, thesis, 2019).", "A measured frequency includes anharmonicity, which a harmonic one leaves out, and a mode that the measurement doesn't see can lie higher."], "ground_state": {"method": "r²SCAN", "program": "dft", "energy_above_hull_meV_per_atom": 0, "magnetic_order": "none"}, "notes_on_the_results": {"notes": ["The second strongest line, at 133 cm⁻¹, is 97% as strong as the strongest, so a small error could make them change places.", "The Born charges, as means over directions and each element's atoms, are 1.15 for Na and −0.58 for S. A line's dipole needn't follow from the mean Born charges, since their principal values run from −1.40 to 0.83 for S."]}, "run_times": {"this_property": ["r²SCAN DFPT Γ-point phonons, permittivity and Born charges with their ground state (24 atoms, 3×3×3 k-mesh, further k-points of its own for the field's response): 56 s on 16 vCPUs (Intel Xeon)."]}}